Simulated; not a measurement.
{"material": "amorphous Ta₆₆Zr₂₂Si₁₂ oxide", "family": "amorphous high-κ oxides", "design": {"base": "Ta", "second": "Si", "second_percent": 12, "third": "Zr", "third_percent": 22, "fourth": null, "fourth_percent": 0, "nitrogen": 0}, "nominal_atomic_percent": {"O": 69.97, "Si": 3.6, "Ta": 19.82, "Zr": 6.61}, "method": "One cell of this glass, which learned potentials quenched from the melt and DFT then relaxed. One cell's values scatter about the glass's. Springs kept the hot anions from pairing. So fast a quench leaves more disorder than a real glass has, and the composition may really crystallise or unmix. VASP then calculated the cells in r²SCAN+rVV10 at one k-point, without spin. A cell counts as relaxed if no force is over 0.15 eV/Å. A learned potential proposes how the ions follow a strain or a field, and directions in which it slides are pinned. That can leave one cell's modulus a fifth too high. The moduli are Voigt's averages, an upper bound. Neighbours are counted within 1.32 times the cation's usual distance to its three nearest anions, and their means are over the cations. The mean bond length averages each kind of bond's median. The formation energy is from the elements' crystals and molecules, whose runs had their own cutoff and k-meshes, with no correction. The electrons' responses are plain r²SCAN's. The spectrum is of independent electrons on a finer mesh, with the empty bands raised by HSE06's shift. Tauc's line is fitted where α is 30,000 to 200,000 per cm, and no gap is given where it ends well below the cells' lowest transitions. The index is at 633 nm, from ε∞ in a finite field, with that spectrum's dispersion.", "check_against_measurements": {"summary": "Against measurements on dense films and bulk glasses of oxides and oxynitrides, this method's mean error, and its root-mean-square error in a change, were: density 1% low and 5% (45 cases); Young's modulus 18% low and 21% (29 cases); index 1% high and 3% (34 cases); dielectric constant κ 3% low and 37% (76 cases); Tauc gap 13% low and 23% (31 cases, and 1 with no value). Over amorphous materials of all sorts, they were 1% high and 2% for 50 bond lengths, and 1% high and 13% for 53 coordination numbers. No formation energy or thermal conductivity was compared.", "properties": {"density": {"bar": "met", "least_change_taken_as_resolved": "12%"}, "Young's modulus": {"bar": "missed, with an error in a change of 21% (23% among films), against a bar of 11% and 64% for predicting no change", "least_change_taken_as_resolved": "26%"}, "refractive index": {"bar": "missed, with an error in a change of 4.1% among films, against a bar of 3.5% and 19% for predicting no change", "least_change_taken_as_resolved": "7%"}, "dielectric constant κ": {"bar": "missed, with an error in a change of 37% (45% among films), against a bar of 15% and 90% for predicting no change", "least_change_taken_as_resolved": "57%"}, "Tauc gap": {"bar": "missed, with an error in a change of 23%, against a bar of 9% and 39% for predicting no change", "least_change_taken_as_resolved": "26%"}, "mean bond length": {"bar": "missed, with an error in a change of 2.7% among films, against a bar of 2% and 22% for predicting no change", "least_change_taken_as_resolved": "4%"}, "mean coordination number": {"bar": "missed, with an error in a change of 13% (15% among films), against a bar of 10% and 69% for predicting no change", "least_change_taken_as_resolved": "17%"}}}, "atoms_in_the_cell": {"O": 70, "Si": 4, "Ta": 20, "Zr": 6}, "density_g_per_cm3": 6.552, "youngs_modulus_gpa": 86.682, "mean_coordination": 5.3, "mean_bond_length_angstrom": 1.946, "formation_energy_ev_per_atom": -3.113, "static_dielectric_constant": 17.548, "refractive_index": 2.043, "tauc_gap_ev": 4.713, "bulk_modulus_gpa": 55.002, "shear_modulus_gpa": 35.028, "electronic_dielectric_constant": 4.018, "hse06_gap_between_levels_at_gamma_ev": 4.686, "failures": [], "structure_from_the_learned_potential": {"cubic_cell_side_angstrom": 11.127, "positions_angstrom": {"O": [[9.499, 6.236, 1.72], [7.088, 9.645, 5.276], [1.539, 9.741, 6.316], [0.545, 8.969, 0.645], [6.837, 2.521, 1.917], [8.705, 0.29, 8.944], [7.106, 5.192, 2.235], [3.593, 8.623, 1.797], [8.337, 5.428, 9.102], [5.376, 0.765, 8.204], [3.536, 4.066, 3.7], [6.028, 3.651, 4.176], [4.489, 0.098, 4.42], [10.833, 2.881, 5.136], [6.105, 7.754, 2.15], [2.408, 6.508, 3.136], [10.817, 9.739, 9.42], [0.559, 8.588, 3.567], [8.666, 2.033, 3.768], [4.581, 8.731, 4.079], [8.655, 3.939, 0.61], [6.038, 7.235, 9.204], [6.775, 1.117, 5.765], [7.742, 7.164, 4.233], [10.697, 0.179, 2.268], [5.951, 4.395, 9.814], [2.198, 7.241, 5.75], [3.976, 2.643, 1.406], [8.833, 1.267, 0.608], [0.729, 1.935, 0.161], [9.149, 4.476, 6.604], [1.674, 6.66, 10.747], [2.711, 9.327, 9.08], [7.774, 7.32, 0.17], [5.735, 4.512, 7.205], [5.226, 11.048, 1.573], [4.522, 7.946, 6.857], [8.294, 8.931, 8.835], [7.369, 2.513, 8.261], [10.363, 7.169, 9.911], [3.231, 0.566, 10.43], [8.851, 4.779, 4.06], [3.848, 10.421, 7.137], [4.524, 5.638, 1.649], [1.407, 2.479, 2.815], [9.061, 8.762, 2.283], [1.983, 4.548, 1.073], [7.429, 11.076, 2.825], [2.067, 4.325, 9.515], [0.585, 5.104, 4.007], [9.969, 10.156, 7.044], [4.995, 6.271, 4.502], [6.064, 1.561, 10.69], [9.766, 0.122, 4.805], [1.565, 1.553, 7.403], [9.676, 2.65, 9.506], [3.886, 2.759, 8.756], [7.296, 6.595, 6.671], [7.457, 10.114, 0.181], [2.872, 4.404, 6.545], [0.359, 3.927, 7.52], [1.374, 7.578, 8.152], [9.722, 1.903, 7.105], [2.516, 11.048, 2.292], [1.0, 0.686, 4.557], [4.216, 2.306, 6.058], [10.376, 6.897, 5.426], [10.981, 4.587, 10.857], [5.341, 9.604, 9.953], [10.239, 3.071, 2.223]], "Si": [[8.796, 1.814, 8.453], [9.498, 10.04, 8.544], [10.33, 3.366, 6.588], [1.429, 5.072, 10.761]], "Ta": [[4.298, 7.126, 2.732], [4.106, 10.225, 2.777], [6.645, 5.637, 8.468], [2.195, 3.321, 7.861], [7.858, 7.062, 2.299], [7.037, 0.657, 1.037], [7.884, 0.106, 4.61], [10.745, 1.62, 3.666], [4.094, 10.687, 9.159], [1.88, 4.29, 2.912], [4.941, 0.685, 6.155], [7.031, 8.646, 10.164], [5.69, 2.615, 9.205], [8.353, 3.608, 2.612], [8.769, 5.973, 5.486], [10.77, 9.448, 2.157], [0.997, 6.955, 4.443], [0.765, 8.151, 9.876], [10.124, 2.625, 0.194], [2.697, 8.586, 7.178]], "Zr": [[5.256, 3.886, 2.337], [0.375, 0.216, 6.357], [9.278, 5.774, 10.888], [5.922, 7.914, 5.446], [2.506, 1.461, 1.011], [4.701, 4.332, 5.503]]}}, "structure_relaxed_by_dft": {"cubic_cell_side_angstrom": 11.102, "positions_angstrom": {"O": [[9.49, 6.2, 1.738], [7.01, 9.671, 5.277], [1.49, 9.66, 6.288], [0.566, 8.986, 0.617], [6.843, 2.523, 1.909], [8.679, 0.283, 8.918], [7.099, 5.202, 2.242], [3.585, 8.594, 1.754], [8.297, 5.433, 9.085], [5.375, 0.762, 8.156], [3.542, 4.044, 3.701], [6.039, 3.643, 4.181], [4.516, 0.101, 4.376], [10.801, 2.914, 5.107], [6.09, 7.754, 2.18], [2.388, 6.464, 3.111], [10.799, 9.72, 9.329], [0.599, 8.583, 3.554], [8.678, 2.034, 3.752], [4.5, 8.696, 4.079], [8.622, 3.94, 0.594], [5.974, 7.192, 9.243], [6.801, 1.167, 5.744], [7.736, 7.171, 4.255], [10.705, 0.211, 2.253], [5.919, 4.381, 9.841], [2.226, 7.182, 5.733], [3.984, 2.636, 1.408], [8.828, 1.26, 0.593], [0.742, 1.946, 0.135], [9.103, 4.458, 6.619], [1.674, 6.655, 10.736], [2.668, 9.328, 9.049], [7.749, 7.308, 0.213], [5.685, 4.416, 7.258], [5.215, 11.036, 1.568], [4.532, 7.914, 6.863], [8.244, 8.888, 8.824], [7.363, 2.52, 8.232], [10.343, 7.176, 9.887], [3.214, 0.561, 10.444], [8.833, 4.793, 4.076], [3.818, 10.395, 7.098], [4.523, 5.625, 1.619], [1.412, 2.478, 2.817], [9.071, 8.743, 2.29], [1.999, 4.512, 1.054], [7.44, 11.07, 2.821], [2.074, 4.326, 9.471], [0.57, 5.096, 3.997], [9.846, 10.098, 6.972], [4.978, 6.245, 4.484], [6.075, 1.555, 10.64], [9.795, 0.111, 4.764], [1.532, 1.507, 7.434], [9.663, 2.656, 9.463], [3.846, 2.703, 8.751], [7.221, 6.549, 6.669], [7.437, 10.086, 0.193], [2.859, 4.368, 6.514], [0.352, 3.911, 7.507], [1.408, 7.504, 8.141], [9.701, 1.877, 7.065], [2.478, 11.008, 2.297], [1.041, 0.716, 4.599], [4.209, 2.274, 6.028], [10.367, 6.888, 5.46], [10.959, 4.588, 10.829], [5.314, 9.608, 9.909], [10.238, 3.096, 2.206]], "Si": [[8.78, 1.805, 8.424], [9.438, 9.995, 8.5], [10.295, 3.358, 6.568], [1.435, 5.063, 10.728]], "Ta": [[4.272, 7.101, 2.712], [4.084, 10.195, 2.757], [6.592, 5.616, 8.473], [2.176, 3.288, 7.84], [7.857, 7.07, 2.307], [7.024, 0.671, 1.035], [7.903, 0.135, 4.604], [10.772, 1.635, 3.653], [4.059, 10.695, 9.123], [1.889, 4.314, 2.905], [4.975, 0.663, 6.122], [6.98, 8.628, 10.164], [5.676, 2.623, 9.156], [8.359, 3.628, 2.611], [8.743, 5.972, 5.514], [10.78, 9.451, 2.146], [0.979, 6.945, 4.453], [0.791, 8.152, 9.843], [10.107, 2.628, 0.183], [2.697, 8.544, 7.155]], "Zr": [[5.262, 3.878, 2.331], [0.352, 0.177, 6.36], [9.262, 5.785, 10.858], [5.902, 7.908, 5.414], [2.489, 1.471, 1.03], [4.698, 4.316, 5.5]]}}, "run_times": ["melt and quench on the learned potential PET-MAD-S 1.6 (with VASP's single points, to correct its pressure), 6 runs (100 to 103 atoms): 4,906 to 6,166 s each on 4 vCPUs (AMD EPYC, Intel Xeon).", "r²SCAN+rVV10 relaxation in VASP, 6 runs (100 to 103 atoms): 576 to 783 s each on 16 vCPUs (AMD EPYC, Intel Xeon).", "r²SCAN response to a field in VASP, 4 runs (100 to 103 atoms): 1,508 to 3,324 s each on 16 vCPUs (AMD EPYC, Intel Xeon).", "r²SCAN+rVV10 force constants in VASP, 4 runs (100 to 103 atoms): 516 to 1,100 s each on 16 vCPUs (AMD EPYC, Intel Xeon).", "r²SCAN+rVV10 elastic constants in VASP, 6 runs (100 to 103 atoms): 963 to 1,800 s each on 16 vCPUs (AMD EPYC, Intel Xeon).", "HSE06 levels in VASP, 4 runs (100 to 103 atoms): 225 to 306 s each on 16 vCPUs (AMD EPYC).", "r²SCAN optical spectrum in VASP, 4 runs (100 to 103 atoms): 432 to 787 s each on 16 vCPUs (AMD EPYC, Intel Xeon)."]}